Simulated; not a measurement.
{"formula": "Ni7Si", "space_group": "Fm-3m", "property": "phonon spectrum", "method": {"name": "harmonic phonons by finite displacements in r²SCAN", "program": "The DFT code for the forces and phonopy 4.13 for the interpolation, with our own scripts for the force constants and sums", "known_error": "In our tests on crystals that r²SCAN makes magnetic metals, the highest optical frequency at Γ, without any longitudinal shift, was typically 4% from the measured one and at worst 19% (12 crystals), but it gave a stable ferromagnet (hcp Co) a large imaginary mode in two programs."}, "notes": ["The force constants are from frozen waves at 6 distinct wavevectors, on a superlattice that is at least 13 Å across.", "The electrons are smeared by 0.15 eV, which weakens any anomaly that comes from the Fermi surface.", "The sums over the modes are given whether or not the crystal survives to each temperature, and leave out anharmonicity, thermal expansion, the electrons' part and the spins' part.", "The k-points can move a metal's low modes far: in our tests a denser mesh raised one by half in one metal, and made a large imaginary one real in another.", "The spectrum is that of this magnetic state, and weak moments that the real metal lacks could hide an instability.", "An instability that the Fermi surface causes between the calculated wavevectors could be missed, as could a weak one to a uniform strain.", "The Debye temperature is that of a Debye spectrum with the same mean frequency, and can lie far from the usual one, which rests on the sound waves.", "The dispersion's lines are in the reciprocal axes of the conventional cell, and run from Γ up to the wave that doubles the primitive cell. A point with * is interpolated, which is least sure for the lowest branches, and can make a real mode imaginary.", "The remaining notes are on the crystal's structure and ground state.", "r²SCAN can give a metal moments that are too large, or that the real one lacks, and can choose the wrong order."], "structure": {"cell": {"a": 6.95}, "sites": [["Ni", "4a", 0, 0, 0], ["Ni", "24d", 0, 0.25, 0.25], ["Si", "4b", 0.5, 0.5, 0.5]], "relaxed_in": "r²SCAN", "starting_structure": "a calculated one from the Alexandria database"}, "values": {"has_imaginary_modes": false, "highest_frequency_cm-1": 335, "optical_frequencies_at_gamma_cm-1": [119, 119, 119, 167, 167, 167, 172, 172, 215, 215, 215, 236, 236, 236, 307, 307, 307, 328, 328, 328, 335], "frequencies_at_zone_boundary_cm-1": {"L": [99, 99, 118, 118, 151, 187, 187, 198, 204, 207, 207, 224, 227, 227, 232, 232, 236, 288, 288, 295, 303, 303, 304, 314], "X": [124, 148, 148, 163, 163, 171, 171, 177, 203, 203, 205, 207, 227, 243, 246, 263, 263, 276, 283, 283, 294, 294, 296, 298]}, "dispersion_cm-1": {"(ζ, 0, 0)": {"ζ = 0": [0, 0, 0, 119, 119, 119, 167, 167, 167, 172, 172, 215, 215, 215, 236, 236, 236, 307, 307, 307, 328, 328, 328, 335], "ζ = 1/4*": [48, 48, 71, 120, 129, 129, 172, 172, 173, 178, 183, 215, 215, 217, 239, 239, 244, 304, 304, 304, 325, 325, 325, 331], "ζ = 1/2": [90, 90, 122, 137, 148, 148, 175, 180, 180, 197, 207, 211, 211, 216, 248, 248, 257, 294, 296, 296, 315, 315, 316, 320], "ζ = 3/4*": [124, 125, 125, 164, 164, 176, 177, 177, 193, 205, 205, 207, 210, 231, 257, 257, 259, 281, 288, 288, 301, 301, 304, 305], "ζ = 1": [124, 148, 148, 163, 163, 171, 171, 177, 203, 203, 205, 207, 227, 243, 246, 263, 263, 276, 283, 283, 294, 294, 296, 298]}, "(ζ, ζ, 0)": {"ζ = 0": [0, 0, 0, 119, 119, 119, 167, 167, 167, 172, 172, 215, 215, 215, 236, 236, 236, 307, 307, 307, 328, 328, 328, 335], "ζ = 1/4*": [46, 67, 108, 128, 129, 132, 171, 175, 183, 186, 190, 213, 217, 219, 238, 240, 251, 301, 301, 301, 321, 321, 322, 328], "ζ = 1/2": [90, 126, 142, 143, 145, 173, 180, 191, 203, 204, 208, 212, 229, 231, 234, 243, 266, 286, 286, 291, 301, 305, 305, 314], "ζ = 3/4*": [122, 148, 156, 159, 162, 171, 178, 184, 201, 207, 208, 220, 239, 242, 248, 260, 265, 269, 272, 289, 293, 295, 295, 301], "ζ = 1": [124, 148, 148, 163, 163, 171, 171, 177, 203, 203, 205, 207, 227, 243, 246, 263, 263, 276, 283, 283, 294, 294, 296, 298]}, "(ζ, ζ, ζ)": {"ζ = 0": [0, 0, 0, 119, 119, 119, 167, 167, 167, 172, 172, 215, 215, 215, 236, 236, 236, 307, 307, 307, 328, 328, 328, 335], "ζ = 1/8*": [33, 33, 71, 123, 123, 125, 170, 170, 176, 177, 177, 214, 217, 217, 237, 237, 242, 305, 305, 305, 326, 326, 326, 332], "ζ = 1/4*": [62, 62, 128, 128, 136, 136, 178, 178, 191, 192, 192, 210, 217, 217, 240, 240, 254, 298, 298, 299, 318, 318, 318, 326], "ζ = 3/8*": [86, 86, 124, 124, 147, 184, 184, 190, 201, 203, 210, 210, 214, 214, 239, 239, 253, 291, 291, 295, 308, 308, 308, 319], "ζ = 1/2": [99, 99, 118, 118, 151, 187, 187, 198, 204, 207, 207, 224, 227, 227, 232, 232, 236, 288, 288, 295, 303, 303, 304, 314]}}, "density_of_states": {"bin_width_cm-1": 20, "percent_of_modes": [0, 0, 0, 1, 2, 3, 7, 8, 7, 11, 14, 7, 9, 5, 14, 11, 2]}, "mean_frequency_cm-1": 221, "mean_frequency_by_element_cm-1": {"Ni": 214, "Si": 267}, "debye_temperature_of_the_mean_frequency_K": 423, "widest_gap_cm-1": 0, "zero_point_energy_meV_per_atom": 41.0, "vibrational_free_energy_meV_per_atom": {"50 K": 41, "100 K": 39, "200 K": 27, "298 K": 5, "600 K": -105, "1000 K": -309}, "vibrational_entropy_J_per_K_mol_atoms": {"50 K": 1.0, "100 K": 5.9, "200 K": 17.3, "298 K": 25.9, "600 K": 42.4, "1000 K": 54.9}, "isochoric_heat_capacity_J_per_K_mol_atoms": {"50 K": 3.2, "100 K": 11.8, "200 K": 20.1, "298 K": 22.6, "600 K": 24.3, "1000 K": 24.7}, "isochoric_specific_heat_at_298_K_J_per_g_K": 0.411, "mean_on_site_force_constant_N_per_m": {"Ni": 172, "Si": 123}, "rms_displacement_along_one_axis_at_298_K_Å": {"Ni": 0.065, "Si": 0.073}, "rms_displacement_along_one_axis_at_0_K_Å": {"Ni": 0.039, "Si": 0.049}}, "ground_state": {"method": "r²SCAN", "program": "dft", "energy_above_hull_meV_per_atom": 20, "magnetic_order": "ferromagnetic"}, "notes_on_the_results": {"notes": ["The zone's boundary is listed only where a wave doubles the cell. The softest mode there has 100% of its kinetic energy on Ni, and moves the atoms mostly across the wavevector. Ni moves furthest.", "The spectrum has no gap wider than 6 cm⁻¹.", "The forces are those of its calculated ferromagnetic order at 0 K."]}, "run_times": {"this_property": ["r²SCAN single point (8 atoms, 1,024 k-points, spin-polarised): 30 s on 4 vCPUs (Intel Xeon).", "r²SCAN single point, 19 runs (spin-polarised): from 1.7 min (8 atoms, 1,024 k-points) to 14 min (32 atoms, 256 k-points) on 16 vCPUs (Intel Xeon), summing to 2.2 h.", "phonopy, phonon spectrum and thermal properties from given force constants (8 atoms): 2 s on 4 vCPUs (AMD EPYC).", "phonopy, phonon density of states from given force constants (8 atoms): 3 s on 4 vCPUs (AMD EPYC).", "phonopy, phonon dispersion from given force constants (8 atoms): 2 s on 4 vCPUs (AMD EPYC).", "Together these used 36 vCPU-hours."]}}